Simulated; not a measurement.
{"formula": "CaScIrO6", "space_group": "P-31c", "property": "surface energy and work function", "of": {"face": "(0 0 0 1)", "termination": "half a plane of Ca, with 3 O at 1.38 Å beneath it as cut"}, "method": {"name": "r²SCAN on a slab", "program": "dft", "known_error": "In our r²SCAN tests on four faces of Fe and Ni, work functions were 0.25 to 1.0 eV too low, and Fe's mean surface energy matched measurement; other magnets' are untested."}, "notes": ["The slab was started in the crystal's magnetic order, and no other was tried at the face.", "The surface stress is rough: in our test on one face of a metal, it went from 0.8 to 1.9 N/m with the mesh and the thickness.", "The moments are sizes, for each element's outermost atoms, however deep those lie. Each is within a sphere whose radius is about 0.4 of its atom's shortest bond, so a change in that bond at the face changes the value by that alone.", "The cut leaves half of one plane on each side, and a face that ends in a whole plane can have very different values.", "The cut breaks 12.5 Ca–O (2.36 Å) bonds per nm², for the two new faces together.", "The slab is bare and stoichiometric. A learned potential (PET-OMat) chose its cut and starting positions, from which r²SCAN relaxed it. A reconstruction may have been missed, and no other thickness was tried.", "The values leave out spin–orbit coupling.", "The remaining notes are on the crystal's structure and ground state.", "Without a U, r²SCAN can turn an insulating oxide or halide with moments into a metal.", "The magnetic orders were compared without spin–orbit coupling, which is strong on Ir, and can change which is lowest.", "r²SCAN can give a metal moments that are too large, or that the real one lacks, and can choose the wrong order."], "caution": "Some of these results are doubtful; see the notes after them.", "values": {"surface_energy_J_per_m2": 0.72, "work_function_eV": 6.69, "tensile_surface_stress_averaged_over_directions_N_per_m": -1.9, "outer_atoms_move_out_from_slab_middle_A": {"Ca": -1.37}, "moment_within_spheres_of_topmost_atoms_μB": {"Ir": 0.66}, "their_moment_within_spheres_in_the_crystal_μB": {"Ir": 0.79}}, "structure": {"cell": {"a": 5.27, "c": 9.759}, "sites": [["Ca", "2b", 0, 0, 0], ["Sc", "2c", "1/3", "2/3", 0.25], ["Ir", "2d", "2/3", "1/3", 0.25], ["O", "12i", 0.0279, 0.3771, 0.6409]], "relaxed_in": "r²SCAN", "starting_structure": "a calculated one from the Alexandria database", "slab": {"atoms": 72, "thickness_A": 19.5, "surface_cell": {"a": 5.27, "b": 9.13, "gamma": 90.0}}}, "ground_state": {"method": "r²SCAN", "program": "dft", "energy_above_hull_meV_per_atom": 92, "magnetic_order": "ferromagnetic"}, "notes_on_the_results": {"notes": ["Relaxing moves Ca atoms by up to 1.4 Å, so the values are of a face that has rearranged, and may no longer end as it was cut.", "Another cut of this face gives 0.76 J/m², as the mean of its two sides.", "The remaining notes are on the crystal's structure and ground state.", "The Ir ions lie on a symmetry axis and, by a rough count from the net moment, may have their d level partly filled. Uniform strains that split it led to no clearly lower state, but no run started from a Jahn–Teller distortion that alternates from ion to ion. So r²SCAN could have missed a gap that needs such a distortion, or an order of the orbitals or charges."]}, "run_times": {"this_property": ["The learned potential PET-OMat, first guess at the structure, which DFT may not use (18 atoms): 36 s on 4 vCPUs (AMD EPYC).", "The learned potential PET-OMat, screening and relaxations of candidate slabs, 4 runs: from 93 s (at most 96 atoms, 1 face) to 7.0 min (at most 96 atoms, 11 faces) on 16 vCPUs (AMD EPYC), summing to 17 min.", "r²SCAN relaxation in a fixed cell, 5 runs (spin-polarised, cell with vacuum): from 77 s (36 atoms, 49 k-points, 5 steps) to 4.7 min (72 atoms, 21 k-points, 9 steps) on 16 vCPUs, summing to 16 min.", "r²SCAN single point, 9 runs (spin-polarised): from 19 s (18 atoms, 847 k-points) to 9.8 min (72 atoms, 55 k-points, cell with vacuum) on 16 vCPUs, summing to 30 min.", "Together these used 17 vCPU-hours.", "These runs were for 5 cuts of its faces together."]}}